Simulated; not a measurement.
{"formula": "PdS2", "space_group": "Pbca", "property": "refractive index and optical absorption", "method": {"name": "r²SCAN+rVV10 by independent particles, moved to HSE06's gap, without excitons, local fields, phonons or spin–orbit coupling", "program": "dft", "known_error": "In our tests on 54 crystals with direct gaps over 1.2 eV, it missed the refractive index measured below the gap by 3% on average, while Abbe numbers were about a quarter too high, and absorption near the edge was often only half the measured."}, "notes": ["Local fields would lower the index and the absorption most for light polarised perpendicular to its layers. In our tests on four layered semiconductors, that index less the one within the layers was 0.2 to 0.6 too high, so a large birefringence may be half the real one, and a small one many times too small or of the wrong sign.", "The onsets share the error of HSE06's gap. In our tests on nine compounds of Pd, Pt or Ir without moments, none an oxide, fluoride or chloride, HSE06 missed the measured gap by 0.3 eV on average, either way.", "Coordinates of k are in the reciprocal axes of the conventional cell."], "caution": "Some of these results are doubtful; see the notes after them.", "structure": {"cell": {"a": 5.479, "b": 5.562, "c": 7.512}, "sites": [["Pd", "4a", 0, 0, 0], ["S", "8c", 0.1049, 0.1104, 0.4175]], "relaxed_in": "r²SCAN+rVV10", "starting_structure": "a measured one from the Crystallography Open Database"}, "values": {"refractive_index_at_long_wavelengths": 3.29, "electronic_permittivity": 10.8, "refractive_index_at_589_nm": 4.35, "refractive_index_at_589_nm_by_polarisation": {"along a": 4.98, "along b": 4.67, "along c": 3.21}, "birefringence_at_long_wavelengths": 1.02, "birefringence_at_589_nm": 1.772, "abbe_number": null, "onset_of_direct_absorption_at_1_per_μm_eV": 1.84, "onset_above_band_gap_eV": 0.98, "onset_of_direct_absorption_at_10_per_μm_eV": 2.03, "direct_absorption_at_589_nm_per_μm": 12, "efficiency_of_an_ideal_solar_cell_0.5_μm_thick_by_direct_absorption_percent": 9.4}, "ground_state": {"method": "r²SCAN+rVV10", "program": "dft", "energy_above_hull_meV_per_atom": 0, "magnetic_order": "none"}, "notes_on_the_results": {"notes": ["Every transition is moved up by 0.75 eV, which makes the least direct gap 1.73 eV, as in HSE06. The band gap in HSE06 is 0.86 eV, and without phonons nothing is absorbed between the two.", "The transition across r²SCAN+rVV10's least direct gap, at a point near k = (0.26, 0, 0), is forbidden or nearly so: its Kane energy 2|p|²/m is under 0.01 eV. The first transition at that point whose mean Kane energy is 1 eV or more lies 2.91 eV higher.", "Some polarisation reaches 1 per μm at 1.82 eV, and at 1.98 eV all of them do, a spread of 0.15 eV. By axis, it is first reached at 1.84 eV along a, 1.82 eV along b and 1.98 eV along c.", "Up to 9 eV, the mean ε₂, smoothed, has peaks of 17 at 2.6 eV, 10 at 4.4 eV, 5.8 at 5.9 eV and 6.6 at 6.9 eV.", "Light of 589 nm lies above the direct gap, so the index there is the real part of a complex one, which we haven't tested and which can change fast with the wavelength. The mean index doesn't rise from 656 nm to 486, where it is 4.22 and 4.17, so it has no Abbe number.", "Sunlight (AM1.5G) offers 52.2 mA/cm² above the band gap of 0.86 eV, of which a film 500 nm thick on a mirror, with no reflection at its front, absorbs 18.8. With only the radiative loss of a perfect absorber with that gap, a film's efficiency would be 9.4%. That counts only direct absorption. With so indirect a gap a real film also absorbs with a phonon's help, as silicon does, and could be far more efficient.", "The remaining notes are on the crystal's structure and ground state.", "Learned potentials relaxed some other structures of this formula and put them higher, and DFT didn't calculate them, so one may still be lower.", "In r²SCAN+rVV10, a gap as narrow as this crystal's is often half the real one, or less."]}, "run_times": {"this_property": ["HSE06 single point with band energies (12 atoms, 64 k-points, bands at 4 k-points): 53 s on 16 vCPUs (AMD EPYC).", "HSE06 single point (12 atoms, 64 k-points): 48 s on 16 vCPUs (AMD EPYC).", "r²SCAN+rVV10 single point with independent-particle optics, 2 runs (12 atoms, 150 k-points): 18 s (1 k-point for the optics, 38 empty bands) and 12 min (65 empty bands) on 4 vCPUs.", "Together these used 76 vCPU-minutes."]}}